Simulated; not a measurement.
{"formula": "Ni2Cu3Al", "space_group": "Cmmm", "property": "plasma frequency and Fermi velocity", "method": {"name": "r²SCAN", "program": "The DFT code and BoltzTraP2 26.3.1", "known_error": "In our tests on 28 metals, its plasma frequencies missed the measured ones by 13% in the median and were mostly too high, most of all in the magnets Fe and FeSn, at 1.7 and 2.6 times the measured."}, "notes": ["BoltzTraP2 interpolated the bands from 1210 irreducible k-points. The sums over the Fermi surface are at 300 K, without spin–orbit coupling. The plasma frequency is Drude's, unscreened. All electrons are taken to have one mean free path λ, which isn't calculated. Correlations that make electrons heavier are left out."], "values": {"plasma_frequency_eV": 5.66, "rms_fermi_velocity_1e5_m_per_s": 6.71, "resistivity_times_mean_free_path_1e-16_ohm_m2": 10.9, "lowest_plasma_frequency_eV": 4.46, "highest_plasma_frequency_eV": 6.77, "resistivity_times_mean_free_path_along_best_axis_1e-16_ohm_m2": 7.87, "resistivity_times_mean_free_path_along_worst_axis_1e-16_ohm_m2": 15.2}, "structure": {"cell": {"a": 3.676, "b": 10.554, "c": 3.505}, "sites": [["Ni", "4i", 0, 0.335, 0], ["Cu", "2a", 0, 0, 0], ["Cu", "4j", 0, 0.1694, 0.5], ["Al", "2c", 0.5, 0, 0.5]], "relaxed_in": "r²SCAN", "starting_structure": "a calculated one from the Alexandria database"}, "ground_state": {"method": "r²SCAN", "program": "dft", "energy_above_hull_meV_per_atom": 61, "magnetic_order": "none"}, "notes_on_the_results": {"notes": ["The plasma frequency is 6.77 eV along c, 5.51 along b and 4.46 along a, with a root mean square of 5.66. On their own k-mesh, these sums have 0.31 states per eV and atom at the Fermi level.", "The resistivity times λ is 7.87 × 10⁻¹⁶ Ω m² along c, 12.3 along b and 15.2 along a, with a harmonic mean of 10.9."]}, "run_times": {"this_property": ["r²SCAN single point with band energies, 4 runs (6 atoms, 648 k-points): from 12 s (bands at 190 k-points) to 20 s (bands at 320 k-points) on 4 vCPUs (AMD EPYC), summing to 68 s.", "r²SCAN single point with band energies (6 atoms, 648 k-points, bands at 1,210 k-points): 12 s on 16 vCPUs (AMD EPYC).", "BoltzTraP2, band interpolation and Boltzmann transport, 3 runs (6 atoms, 5 bands): from 8 s (190 irreducible k-points) to 14 s (1,210 irreducible k-points) on 4 vCPUs (AMD EPYC), summing to 31 s.", "Together these used 9.8 vCPU-minutes."]}}